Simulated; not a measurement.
{"material": "V₃Pd on AlGaN₂(000-1)", "family": "contacts to nitride semiconductors", "design": {"semiconductor": "AlGaN2", "face": "(000-1)", "contact": "V3Pd"}, "name": "V₃Pd on AlGaN₂(000-1)", "semiconductor": "AlGaN2", "semiconductor_face": "(000-1)", "contact": "V3Pd", "contact_structure": "relaxed from COD 1523039", "contact_space_group": "Pm-3n", "spin": "none, so any magnetic order is left out", "terminating_element": null, "segregated_element": null, "method": "Periodic cells of alternating semiconductor and contact, each with two interfaces and its own orientation of the contact, which takes the strain. The learned potential PET-MAD chose each cell's endings and arrangement. Our DFT code then relaxed all but the semiconductor's middle in r²SCAN (PAW, 480 eV). A barrier joins r²SCAN's Fermi level to the bulk's HSE06 band edges through the electrostatic potential in that middle, with spin–orbit coupling in the valence edge. It is the named face's, and the interface energy is the mean of that face's and the opposite one's. The interface energy is against the bulk semiconductor and the strained contact, whose strain energy is the learned potential's, at the chemical potentials given, which are in the middle of any range that is left free, and against the pure element for any added atoms. That with no reservoir has each cell at the potentials that favour it least, of those that the two crystals allow with the difference between the two mixed elements held as given. A relaxation has settled once its forces are under 0.12 eV/Å and the next step promises under 0.03 eV, or once they are under 0.35 eV/Å and two steps have gained under 0.03 eV.", "check_against_measurements": {"summary": "This method failed its comparison with measurements on such contacts. Against published electron barriers of 13 contacts on GaN and AlN, it was 1.16 eV off (root mean square), though studies of n-type and p-type layers differ by more than that among themselves. Within one study, the difference between two contacts was 1.00 eV off, which is worse than the 0.42 eV of predicting none. AlGaN₂, BN, most compounds and interface energies are unchecked. That comparison came before the search was made to favour stoichiometric faces, and a rerun of most of its cases was still worse than predicting none. The calculated gaps of GaN and AlN are 3.15 and 5.61 eV, against a measured 3.43 (Liu et al., MRS Proceedings) and 6.02 (Physical Review B 82, 075208, 2010). So these values are this method's, and aren't known to be a real contact's.", "properties": {}}, "notes": ["across this face the ordered alloy is a stack of pure planes, and each face is tried with only three of its four endings, so which parent compound's layer the contact meets, and a surplus of up to a plane, needn't be a preference", "on this polar face the barrier is rough, as the potential's slope in the semiconductor's middle is followed in a straight line to the face", "every interface is clean and at 0 K; the search lets the outer 3 to 4 Å of each crystal mix, which for a reactive metal can take up most or all of the contact, as that may be only 11 Å thick", "the search is short and can miss the lowest arrangement, and the barriers have no image lowering or band bending", "the k-mesh is shifted to leave out the zone's centre, so states at a band's very edge aren't sampled; a negative barrier means that the Fermi level lies in the band, and its size is rough", "VASP supplied the band edges' small steps from the k-mesh to the true extrema, and the spin–orbit shift", "the two mixed elements' chemical potentials differ as the energies of formation of AlN and GaN do, or as nearly as the contact allows", "in choosing the cells, any more or less N than a stoichiometric face has was priced at whichever end of the semiconductor's range of chemical potentials favours it least", "AlGaN₂ is an ordered crystal, which stands for the alloy with equal parts", "the search could add or remove outer atoms, so the element that meets the contact needn't be the one that usually ends this face"], "caution": "Some of these results are doubtful; see the notes after them.", "electron_barrier_eV": 1.89, "hole_barrier_eV": 2.29, "hse06_band_gap_eV": 4.18, "interface_energy_J_per_m2": 0.61, "interface_energy_with_no_reservoir_J_per_m2": 1.09, "values_are": "means over the cells", "cells_without_a_result": 0, "barrier_standard_error_eV": 0.19, "barrier_standard_error_is": "from the 0.27 eV by which such a contact's cells usually scatter", "chemical_potentials_against_the_elements_eV": {"Al": -2.6, "Ga": -0.65, "N": -0.65, "V": -0.09, "Pd": -0.28}, "cells": [{"contact_face": "(111)", "contact_strains_percent": [-7.0, -7.0], "area_angstrom2": 34.3, "formula": "Al16Ga17N36Pd8V25", "electron_barrier_eV": 2.0, "hole_barrier_eV": 2.19, "interface_energy_J_per_m2": 0.49, "rough_electron_barrier_at_the_opposite_face_eV": 1.31, "k_mesh": [6, 6, 1], "largest_force_eV_per_angstrom": 0.056, "relaxation_settled": true, "thickest_mixed_layer_angstrom": 0.7, "contact_atoms": 33, "contact_atoms_over_3.6_angstrom_from_the_semiconductors": 16, "structure_from_the_learned_potential": {"lattice_angstrom": [[6.291, 0.0, 0.0], [3.145, 5.448, 0.0], [2.754, -1.4, 34.777]], "species": ["V", "V", "V", "Pd", "V", "V", "V", "Pd", "V", "V", "V", "N", "N", "N", "V", "Ga", "N", "Ga", "N", "N", "N", "Ga", "Ga", "Al", "Al", "Al", "Al", "N", "N", "N", "N", "Ga", "Ga", "Ga", "Ga", "N", "N", "N", "N", "Al", "Al", "Al", "Al", "N", "N", "N", "N", "Ga", "Ga", "Ga", "Ga", "N", "N", "N", "N", "Al", "Al", "Al", "Al", "N", "N", "N", "N", "Ga", "Ga", "Ga", "Ga", "N", "N", "N", "N", "Al", "Al", "Al", "Al", "N", "N", "N", "N", "Ga", "V", "Pd", "V", "N", "V", "Pd", "V", "V", "V", "Pd", "V", "V", "V", "Pd", "V", "V", "V", "Pd", "V", "V", "V", "Pd"], "cartesian_positions_angstrom": [[4.184, 4.024, -14.077], [6.415, 5.082, -13.618], [6.401, 2.626, -13.614], [2.782, 2.095, -13.152], [1.067, 0.632, -12.073], [8.219, 4.19, -12.228], [4.816, 1.158, -11.984], [4.68, 3.679, -11.692], [6.52, 2.34, -10.44], [6.461, 5.157, -10.436], [2.937, 2.328, -10.346], [7.876, 3.765, -10.348], [1.595, 0.903, -10.004], [4.724, 1.169, -9.92], [3.009, 5.188, -10.048], [6.254, 3.634, -8.02], [3.142, 5.44, -7.372], [4.703, 0.975, -7.876], [6.292, 5.458, -7.303], [7.85, 2.749, -7.285], [4.744, 2.74, -7.196], [1.586, 0.941, -7.896], [3.192, 3.563, -7.982], [-0.001, -0.01, -5.395], [7.859, 2.733, -5.379], [6.292, 5.444, -5.371], [4.726, 2.731, -5.332], [4.723, 0.9, -4.829], [6.297, 3.64, -4.804], [1.567, 0.905, -4.841], [3.142, 3.636, -4.817], [4.718, 0.908, -2.846], [6.291, 3.632, -2.846], [1.573, 0.908, -2.846], [3.145, 3.632, -2.846], [0.0, 0.0, -2.178], [7.864, 2.724, -2.178], [6.291, 5.448, -2.178], [4.718, 2.724, -2.178], [0.0, 0.0, -0.286], [7.864, 2.724, -0.286], [6.291, 5.448, -0.286], [4.718, 2.724, -0.286], [4.718, 0.908, 0.286], [6.291, 3.632, 0.286], [1.573, 0.908, 0.286], [3.145, 3.632, 0.286], [4.718, 0.908, 2.252], [6.291, 3.632, 2.252], [1.573, 0.908, 2.252], [3.145, 3.632, 2.252], [0.0, 0.0, 2.919], [7.864, 2.724, 2.919], [6.291, 5.448, 2.919], [4.718, 2.724, 2.919], [-0.002, 0.0, 4.811], [7.866, 2.726, 4.807], [6.296, 5.447, 4.805], [4.718, 2.725, 4.811], [4.715, 0.909, 5.398], [6.293, 3.633, 5.395], [1.577, 0.907, 5.38], [3.144, 3.631, 5.393], [1.584, 0.899, 7.323], [6.288, 3.635, 7.351], [3.147, 3.633, 7.348], [4.71, 0.919, 7.359], [0.01, 0.012, 7.987], [1.568, 2.705, 8.02], [4.719, 2.738, 8.027], [6.282, 5.445, 8.056], [6.272, 0.035, 9.85], [1.584, 2.691, 9.886], [4.714, 2.719, 9.921], [3.175, 0.005, 9.952], [3.123, 3.657, 10.375], [4.727, 0.926, 10.404], [6.316, 3.604, 10.523], [1.569, 0.884, 10.614], [2.861, 4.023, 12.247], [6.578, 3.511, 12.433], [5.134, 1.06, 12.561], [1.38, 0.642, 12.573], [5.901, 5.039, 13.166], [4.723, 3.45, 13.815], [2.136, 2.53, 14.102], [3.709, 0.438, 14.682], [9.17, 5.015, 14.79], [6.059, 2.018, 14.956], [5.298, 4.375, 15.992], [1.468, 1.273, 16.467], [7.769, 3.829, 16.498], [3.638, 2.474, 16.376], [5.311, 0.718, 17.175], [2.998, 0.248, 18.117], [6.093, 3.041, 18.043], [3.788, 4.351, 18.101], [2.23, 2.536, 18.726], [7.72, 4.868, 19.549], [4.548, 2.034, 19.526], [0.586, 0.693, 19.355], [5.276, 4.383, 20.368]]}, "structure_relaxed_in_r2scan": {"lattice_angstrom": [[6.291, 0.0, 0.0], [3.145, 5.448, 0.0], [2.768, -1.405, 34.847]], "species": ["V", "V", "V", "Pd", "V", "V", "V", "Pd", "V", "V", "V", "N", "N", "N", "V", "Ga", "N", "Ga", "N", "N", "N", "Ga", "Ga", "Al", "Al", "Al", "Al", "N", "N", "N", "N", "Ga", "Ga", "Ga", "Ga", "N", "N", "N", "N", "Al", "Al", "Al", "Al", "N", "N", "N", "N", "Ga", "Ga", "Ga", "Ga", "N", "N", "N", "N", "Al", "Al", "Al", "Al", "N", "N", "N", "N", "Ga", "Ga", "Ga", "Ga", "N", "N", "N", "N", "Al", "Al", "Al", "Al", "N", "N", "N", "N", "Ga", "V", "Pd", "V", "N", "V", "Pd", "V", "V", "V", "Pd", "V", "V", "V", "Pd", "V", "V", "V", "Pd", "V", "V", "V", "Pd"], "cartesian_positions_angstrom": [[4.196, 4.015, -14.079], [6.409, 5.039, -13.67], [6.333, 2.565, -13.595], [2.837, 2.045, -13.175], [1.046, 0.6, -12.087], [8.189, 4.127, -12.302], [4.855, 1.098, -11.986], [4.675, 3.633, -11.682], [6.502, 2.383, -10.414], [6.461, 5.102, -10.5], [2.904, 2.333, -10.386], [7.886, 3.768, -10.413], [1.594, 0.9, -10.002], [4.716, 1.164, -9.923], [3.032, 5.203, -10.113], [6.259, 3.625, -8.04], [3.138, 5.438, -7.367], [4.698, 0.975, -7.907], [6.296, 5.452, -7.298], [7.855, 2.74, -7.268], [4.74, 2.737, -7.197], [1.589, 0.932, -7.903], [3.19, 3.555, -8.005], [-0.004, -0.01, -5.411], [7.86, 2.731, -5.384], [6.293, 5.441, -5.386], [4.724, 2.73, -5.345], [4.722, 0.899, -4.816], [6.296, 3.639, -4.793], [1.567, 0.902, -4.829], [3.142, 3.637, -4.806], [4.718, 0.908, -2.846], [6.291, 3.632, -2.846], [1.573, 0.908, -2.846], [3.145, 3.632, -2.846], [0.0, 0.0, -2.178], [7.864, 2.724, -2.178], [6.291, 5.448, -2.178], [4.718, 2.724, -2.178], [0.0, 0.0, -0.286], [7.864, 2.724, -0.286], [6.291, 5.448, -0.286], [4.718, 2.724, -0.286], [4.718, 0.908, 0.286], [6.291, 3.632, 0.286], [1.573, 0.908, 0.286], [3.145, 3.632, 0.286], [4.718, 0.908, 2.252], [6.291, 3.632, 2.252], [1.573, 0.908, 2.252], [3.145, 3.632, 2.252], [0.0, 0.0, 2.919], [7.864, 2.724, 2.919], [6.291, 5.448, 2.919], [4.718, 2.724, 2.919], [-0.004, 0.001, 4.818], [7.864, 2.726, 4.813], [6.294, 5.449, 4.811], [4.716, 2.725, 4.818], [4.714, 0.91, 5.392], [6.292, 3.635, 5.385], [1.576, 0.908, 5.372], [3.142, 3.632, 5.386], [1.58, 0.902, 7.325], [6.287, 3.636, 7.351], [3.146, 3.634, 7.354], [4.71, 0.918, 7.368], [0.01, 0.011, 7.976], [1.566, 2.709, 8.003], [4.72, 2.74, 8.009], [6.279, 5.446, 8.036], [6.276, 0.033, 9.86], [1.587, 2.693, 9.887], [4.716, 2.722, 9.922], [3.164, 0.011, 9.95], [3.13, 3.653, 10.355], [4.726, 0.927, 10.372], [6.313, 3.61, 10.511], [1.565, 0.894, 10.587], [2.901, 3.965, 12.247], [6.573, 3.54, 12.419], [5.078, 0.954, 12.515], [1.381, 0.692, 12.564], [5.936, 5.117, 13.13], [4.778, 3.6, 13.872], [2.156, 2.523, 14.117], [3.736, 0.461, 14.691], [9.181, 4.97, 14.8], [6.042, 1.934, 14.843], [5.347, 4.315, 16.077], [1.47, 1.24, 16.453], [7.77, 3.761, 16.521], [3.66, 2.434, 16.38], [5.31, 0.664, 17.159], [2.999, 0.227, 18.118], [6.118, 2.95, 18.095], [3.764, 4.287, 18.052], [2.245, 2.491, 18.762], [7.723, 4.845, 19.597], [4.572, 1.956, 19.582], [0.58, 0.651, 19.318], [5.262, 4.352, 20.371]]}}, {"contact_face": "(111)", "contact_strains_percent": [-7.0, -7.0], "area_angstrom2": 34.3, "formula": "Al16Ga16N35Pd8V25", "electron_barrier_eV": 1.79, "hole_barrier_eV": 2.39, "interface_energy_J_per_m2": 0.74, "rough_electron_barrier_at_the_opposite_face_eV": 1.46, "k_mesh": [6, 6, 1], "largest_force_eV_per_angstrom": 0.159, "relaxation_settled": true, "thickest_mixed_layer_angstrom": 0.4, "contact_atoms": 33, "contact_atoms_over_3.6_angstrom_from_the_semiconductors": 19, "structure_from_the_learned_potential": {"lattice_angstrom": [[6.291, 0.0, 0.0], [3.145, 5.448, 0.0], [-2.067, -1.929, 33.982]], "species": ["V", "V", "V", "Pd", "V", "V", "V", "Pd", "V", "V", "N", "N", "V", "N", "V", "Ga", "N", "N", "N", "Ga", "Ga", "Ga", "N", "Al", "Al", "Al", "Al", "N", "N", "N", "N", "Ga", "Ga", "Ga", "Ga", "N", "N", "N", "N", "Al", "Al", "Al", "Al", "N", "N", "N", "N", "Ga", "Ga", "Ga", "Ga", "N", "N", "N", "N", "Al", "Al", "Al", "Al", "N", "N", "N", "N", "Ga", "Ga", "Ga", "Ga", "N", "N", "N", "N", "Al", "Al", "Al", "Al", "N", "N", "N", "N", "Pd", "V", "V", "V", "Pd", "V", "V", "V", "Pd", "V", "V", "V", "Pd", "V", "V", "V", "Pd", "V", "V", "V", "Pd"], "cartesian_positions_angstrom": [[6.755, 3.682, -13.995], [4.533, 2.58, -13.564], [4.532, 5.035, -13.604], [5.076, 0.086, -13.094], [0.505, 1.661, -12.291], [2.788, 3.469, -12.054], [2.932, 1.015, -12.17], [6.327, 3.968, -11.567], [4.505, 5.36, -10.396], [4.538, 2.429, -10.433], [6.286, 1.297, -10.372], [3.142, 3.891, -9.995], [8.068, 5.384, -10.337], [3.154, 1.0, -10.215], [1.72, 2.36, -10.014], [6.275, 3.704, -8.145], [1.559, 2.736, -7.392], [6.284, 0.009, -7.222], [4.742, 2.737, -7.339], [1.583, 0.852, -7.88], [4.699, 0.884, -7.897], [3.164, 3.679, -7.894], [6.295, 5.424, -7.222], [-0.002, 0.002, -5.334], [7.856, 2.727, -5.41], [6.295, 5.436, -5.346], [4.731, 2.728, -5.391], [4.717, 0.917, -4.814], [6.296, 3.62, -4.819], [1.575, 0.918, -4.824], [3.144, 3.621, -4.842], [4.718, 0.908, -2.846], [6.291, 3.632, -2.846], [1.573, 0.908, -2.846], [3.145, 3.632, -2.846], [0.0, 0.0, -2.178], [7.864, 2.724, -2.178], [6.291, 5.448, -2.178], [4.718, 2.724, -2.178], [0.0, 0.0, -0.286], [7.864, 2.724, -0.286], [6.291, 5.448, -0.286], [4.718, 2.724, -0.286], [4.718, 0.908, 0.286], [6.291, 3.632, 0.286], [1.573, 0.908, 0.286], [3.145, 3.632, 0.286], [4.718, 0.908, 2.252], [6.291, 3.632, 2.252], [1.573, 0.908, 2.252], [3.145, 3.632, 2.252], [0.0, 0.0, 2.919], [7.864, 2.724, 2.919], [6.291, 5.448, 2.919], [4.718, 2.724, 2.919], [0.001, 0.0, 4.802], [7.862, 2.728, 4.81], [6.29, 5.444, 4.81], [4.724, 2.725, 4.81], [4.719, 0.904, 5.385], [6.291, 3.632, 5.41], [1.57, 0.909, 5.385], [3.148, 3.634, 5.385], [1.57, 0.92, 7.333], [3.156, 3.63, 7.333], [4.71, 0.901, 7.333], [6.291, 3.634, 7.384], [4.704, 2.701, 8.021], [3.131, 0.026, 8.022], [1.6, 2.725, 8.022], [3.146, 5.449, 8.028], [0.002, 0.002, 9.899], [1.602, 2.758, 9.905], [4.734, 2.684, 9.905], [3.104, 0.011, 9.905], [6.291, 3.634, 10.254], [3.199, 3.644, 10.542], [1.537, 0.95, 10.545], [4.704, 0.857, 10.544], [6.284, 3.637, 12.291], [1.011, 1.048, 12.43], [4.874, 0.337, 12.423], [3.556, 4.045, 12.424], [3.157, 1.811, 13.599], [5.508, 4.927, 14.292], [5.569, 2.296, 14.278], [7.812, 3.663, 14.272], [-0.001, -0.01, 14.879], [1.589, 1.834, 15.732], [3.927, 3.149, 15.77], [3.916, 0.469, 15.774], [6.305, 3.631, 16.521], [1.498, 0.018, 17.189], [8.704, 4.159, 17.228], [5.549, 1.28, 17.186], [3.123, 1.814, 17.96], [4.754, 3.646, 18.67], [7.054, 4.928, 18.781], [7.107, 2.329, 18.774], [6.362, 0.017, 19.507]]}, "structure_relaxed_in_r2scan": {"lattice_angstrom": [[6.291, 0.0, 0.0], [3.145, 5.448, 0.0], [-2.089, -1.927, 34.085]], "species": ["V", "V", "V", "Pd", "V", "V", "V", "Pd", "V", "V", "N", "N", "V", "N", "V", "Ga", "N", "N", "N", "Ga", "Ga", "Ga", "N", "Al", "Al", "Al", "Al", "N", "N", "N", "N", "Ga", "Ga", "Ga", "Ga", "N", "N", "N", "N", "Al", "Al", "Al", "Al", "N", "N", "N", "N", "Ga", "Ga", "Ga", "Ga", "N", "N", "N", "N", "Al", "Al", "Al", "Al", "N", "N", "N", "N", "Ga", "Ga", "Ga", "Ga", "N", "N", "N", "N", "Al", "Al", "Al", "Al", "N", "N", "N", "N", "Pd", "V", "V", "V", "Pd", "V", "V", "V", "Pd", "V", "V", "V", "Pd", "V", "V", "V", "Pd", "V", "V", "V", "Pd"], "cartesian_positions_angstrom": [[6.766, 3.65, -14.096], [4.541, 2.615, -13.705], [4.556, 5.028, -13.647], [5.027, 0.079, -13.208], [0.466, 1.654, -12.381], [2.792, 3.504, -12.07], [2.965, 1.115, -12.204], [6.298, 4.006, -11.657], [4.505, 5.389, -10.429], [4.573, 2.441, -10.384], [6.295, 1.363, -10.446], [3.137, 3.914, -10.006], [8.057, 5.417, -10.392], [3.13, 0.993, -10.282], [1.69, 2.411, -10.091], [6.288, 3.69, -8.12], [1.568, 2.723, -7.364], [6.28, 0.005, -7.2], [4.732, 2.734, -7.339], [1.57, 0.839, -7.925], [4.708, 0.871, -7.949], [3.156, 3.685, -7.898], [6.291, 5.43, -7.23], [-0.004, 0.002, -5.337], [7.856, 2.721, -5.414], [6.291, 5.438, -5.364], [4.727, 2.723, -5.406], [4.714, 0.916, -4.801], [6.294, 3.62, -4.813], [1.574, 0.915, -4.804], [3.144, 3.619, -4.824], [4.718, 0.908, -2.846], [6.291, 3.632, -2.846], [1.573, 0.908, -2.846], [3.145, 3.632, -2.846], [0.0, 0.0, -2.178], [7.864, 2.724, -2.178], [6.291, 5.448, -2.178], [4.718, 2.724, -2.178], [0.0, 0.0, -0.286], [7.864, 2.724, -0.286], [6.291, 5.448, -0.286], [4.718, 2.724, -0.286], [4.718, 0.908, 0.286], [6.291, 3.632, 0.286], [1.573, 0.908, 0.286], [3.145, 3.632, 0.286], [4.718, 0.908, 2.252], [6.291, 3.632, 2.252], [1.573, 0.908, 2.252], [3.145, 3.632, 2.252], [0.0, 0.0, 2.919], [7.864, 2.724, 2.919], [6.291, 5.448, 2.919], [4.718, 2.724, 2.919], [0.001, -0.0, 4.808], [7.862, 2.728, 4.814], [6.29, 5.443, 4.815], [4.724, 2.724, 4.815], [4.719, 0.904, 5.379], [6.292, 3.632, 5.406], [1.571, 0.91, 5.379], [3.15, 3.633, 5.378], [1.572, 0.921, 7.334], [3.161, 3.626, 7.334], [4.71, 0.898, 7.334], [6.294, 3.631, 7.392], [4.709, 2.698, 8.009], [3.131, 0.023, 8.009], [1.604, 2.725, 8.011], [3.148, 5.447, 8.004], [0.004, -0.005, 9.883], [1.61, 2.764, 9.914], [4.739, 2.676, 9.911], [3.095, 0.007, 9.91], [6.295, 3.631, 10.242], [3.216, 3.648, 10.528], [1.526, 0.954, 10.527], [4.704, 0.842, 10.522], [6.293, 3.642, 12.305], [0.987, 1.069, 12.407], [4.86, 0.323, 12.399], [3.585, 4.055, 12.421], [3.152, 1.803, 13.518], [5.483, 4.947, 14.304], [5.55, 2.281, 14.277], [7.844, 3.679, 14.262], [-0.011, 0.006, 14.846], [1.604, 1.842, 15.687], [3.915, 3.136, 15.723], [3.903, 0.494, 15.746], [6.308, 3.64, 16.487], [1.481, 0.019, 17.178], [8.689, 4.172, 17.232], [5.545, 1.286, 17.2], [3.104, 1.818, 17.94], [4.748, 3.642, 18.595], [7.052, 4.928, 18.775], [7.082, 2.331, 18.772], [6.36, -0.014, 19.547]]}}], "notes_on_the_results": {"notes": ["in cells 1 and 2 the two interfaces together hold much more N than the semiconductor's formula gives, as the search could add and remove atoms; a real contact with less N to draw on could have another barrier", "the search could add or remove atoms at the chemical potentials given, as if from a reservoir, and the interface energy includes what that gained; had the two crystals been their only source, with pure elements left over or the alloy's proportions shifted, the same cells would give 1.09 J/m², or less if those elements reacted in turn"]}, "run_times": ["structure search with the learned potential PET-MAD, 2 runs (100 to 102 atoms): 430 to 442 s each on 16 vCPUs (Intel Xeon).", "r²SCAN relaxation in our DFT code, 2 runs (100 to 102 atoms): 273 to 329 s each on 16 vCPUs (AMD EPYC).", "r²SCAN single point in our DFT code (102 atoms): 802 s on 16 vCPUs (AMD EPYC).", "r²SCAN single point in our DFT code (100 atoms): 149 s on 16 vCPUs (AMD EPYC)."]}